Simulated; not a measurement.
{"formula": "Ag2Au3Al", "space_group": "Cmmm", "property": "optical response and colour of a metal", "method": {"name": "r²SCAN", "program": "dft", "known_error": "In our tests on 21 metals, its reflectance near 633 nm missed the measured one by 4 percentage points in the median, but by 19 to 28 in copper, TiN and AuAl₂, and in an earlier test by 38 in VN."}, "notes": ["The spectrum is that of independent particles, without local fields or spin–orbit coupling. The free electrons' damping isn't calculated, but taken as 0.1 eV. The transitions between bands are smeared by 0.1 eV, and their lifetimes, which would smooth peaks and dips, are left out.", "A reflectance is a flat surface's at normal incidence, and the colour is that of its mirror reflection in daylight. They and ε are means over polarisations. The film is free-standing and has that mean ε, and the sunlight is AM1.5G. The sphere is far smaller than the wavelength, and a value for a range is a mean over photon energy.", "r²SCAN puts the filled d bands of Ag and Au too high, so any transitions from them begin too low, in a true metal by some tenths of an eV.", "The lowest plasmon is taken as the first energy at which ε₁ rises through zero with an ε₂ under 2, or under 5 if that zero is sharp."], "values": {"unscreened_plasma_energy_of_free_electrons_eV": 7.33, "least_unscreened_plasma_energy_over_polarisations_eV": 7.09, "polarisation_of_plasmon_and_onset": "none, as they are those of the mean ε", "lowest_plasmon_eV": null, "interband_onset_eV": null, "reflectance_percent": {"450 nm": 70, "550 nm": 70, "633 nm": 80, "650 nm": 82}, "permittivity_at_633_nm": {"ε1": -15, "ε2": 8.4}, "interband_ε2": {"0.5 eV": 81, "0.75 eV": 51, "1 eV": 32, "1.25 eV": 18, "1.5 eV": 11, "2 eV": 7.8, "3 eV": 4.9, "5 eV": 4.1}, "plasmonic_quality_−ε1/ε2_at_633_nm": 1.8, "colour_CIELAB": {"L*": 88, "a*": 4, "b*": 3, "C*": 4}, "sunlight_absorbed_by_an_opaque_piece_percent": 19, "daylight_through_a_10_nm_film_percent": 35, "width_of_hyperbolic_range_eV": 0.0, "absorption_of_a_small_sphere_in_water_um2_per_um3": {"400 to 700 nm": 24, "700 to 1350 nm": 1.7}, "mean_interband_ε2_from_800_to_2500_nm": 35}, "structure": {"cell": {"a": 4.337, "b": 13.103, "c": 7.171}, "sites": [["Ag", "2a", 0, 0, 0], ["Ag", "2d", 0, 0, 0.5], ["Ag", "4i", 0, 0.333, 0], ["Au", "4l", 0, 0.5, 0.2553], ["Au", "8n", 0, 0.1753, 0.2779], ["Al", "4j", 0, 0.3439, 0.5]], "relaxed_in": "r²SCAN", "starting_structure": "a calculated one from the Alexandria database"}, "ground_state": {"method": "r²SCAN", "program": "dft", "energy_above_hull_meV_per_atom": 19, "magnetic_order": "none"}, "notes_on_the_results": {"notes": ["The free electrons' plasma energy is 7.33 eV (7.6 along a, 7.3 along b and 7.1 along c). The mean ε₁ first rises through zero at 5.58 eV, but with an ε₂ of 3.7 that is too damped to count as a plasmon. With such a loss a zero counts only if its width is under a fifth of its energy, and this one's width is more than that energy. The mean ε has no plasmon up to 22 eV.", "The mean ε₂ of the transitions between bands is already over 1 at 0.3 eV, the lowest energy that is looked at, so no onset is given.", "At 633 nm, depending on the polarisation, it reflects 83% along a, 79% along b and 78% along c, a contrast of 5 points.", "The absorption of a small sphere of it in water has no strong, clear peak between 0.5 and 5 eV, but rises to 90 μm² per μm³ by 5 eV. The sphere's plasmon needs ε₁ near −3.5 and a small ε₂.", "From 5.49 eV to 5.83 eV, ε₁ is negative for one polarisation and positive for another. But to count as hyperbolic it has to be larger in size than ε₂ in both, and no such range is 0.05 eV wide. Within that stretch it comes nearest at 5.57 eV, where ε is −0.03 + 3.7i along a, 0.15 + 3.7i along b and −0.17 + 3.8i along c.", "The remaining notes are on the crystal's structure and ground state.", "The crystal's relaxation began in space group C2/m with 12 atoms in the primitive cell, and ended within 0.03 Å of the higher symmetry of space group Cmmm."]}, "run_times": {"this_property": ["r²SCAN single point with independent-particle optics (12 atoms, 288 k-points, 144-point k-mesh for the optics, 162 bands, k·p interpolation between the k-points): 73 s on 16 vCPUs (Intel Xeon)."]}}